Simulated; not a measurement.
{"formula": "GaV4N2S", "space_group": "P-6m2", "property": "plasma frequency and Fermi velocity", "method": {"name": "r²SCAN", "program": "The DFT code and BoltzTraP2 26.3.1", "known_error": "In our tests on 28 metals, its plasma frequencies missed the measured ones by 13% in the median and were mostly too high, most of all in the magnets Fe and FeSn, at 1.7 and 2.6 times the measured."}, "notes": ["BoltzTraP2 interpolated the bands from 676 irreducible k-points. The sums over the Fermi surface are at 300 K, without spin–orbit coupling. The plasma frequency is Drude's, unscreened. All electrons are taken to have one mean free path λ, which isn't calculated. Correlations that make electrons heavier are left out.", "These are the figures of the magnetic order that is given, and can change much with that order.", "The remaining notes are on the crystal's structure and ground state.", "r²SCAN can give a metal moments that are too large, or that the real one lacks, and can choose the wrong order."], "caution": "The crystal's structure or ground state is in some doubt; see the notes after the results.", "structure": {"cell": {"a": 3.084, "c": 11.55}, "sites": [["Ga", "1a", 0, 0, 0], ["V", "2g", 0, 0, 0.3516], ["V", "2h", "1/3", "2/3", 0.1796], ["N", "2i", "2/3", "1/3", 0.2641], ["S", "1d", "1/3", "2/3", 0.5]], "relaxed_in": "r²SCAN", "starting_structure": "a calculated one from the Open Quantum Materials Database"}, "values": {"plasma_frequency_eV": 2.08, "rms_fermi_velocity_1e5_m_per_s": 1.58, "resistivity_times_mean_free_path_1e-16_ohm_m2": 21.3, "lowest_plasma_frequency_eV": 0.63, "highest_plasma_frequency_eV": 2.5, "resistivity_times_mean_free_path_along_best_axis_1e-16_ohm_m2": 14.5, "resistivity_times_mean_free_path_along_worst_axis_1e-16_ohm_m2": 309}, "ground_state": {"method": "r²SCAN", "program": "dft", "energy_above_hull_meV_per_atom": 135, "magnetic_order": "antiferromagnetic", "kind_of_order_is_decided_in_this_method": false}, "notes_on_the_results": {"notes": ["The plasma frequency is 2.50 eV in the ab plane and 0.63 along c, with a root mean square of 2.08. On their own k-mesh, these sums have 0.79 states per eV and atom at the Fermi level.", "The resistivity times λ is 14.5 × 10⁻¹⁶ Ω m² in the ab plane and 309 along c, with a harmonic mean of 21.3.", "The remaining notes are on the crystal's structure and ground state.", "The magnetic order is undecided, since the lowest states are too close to rank with confidence."]}, "run_times": {"this_property": ["r²SCAN single point with band energies, 7 runs (16 atoms, 768 k-points, spin-polarised): from 25 s (bands at 96 k-points) to 2.5 min (bands at 320 k-points) on 16 vCPUs, summing to 8.8 min.", "BoltzTraP2, band interpolation and Boltzmann transport, 4 runs (16 atoms, 22 bands): from 6 s (54 irreducible k-points) to 10 s (676 irreducible k-points) on 4 vCPUs (Intel Xeon), summing to 30 s.", "Together these used 2.4 vCPU-hours."]}}